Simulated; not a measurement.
{"formula": "La5Ge2Sb", "space_group": "I4/mcm", "property": "electric field gradients and quadrupole couplings", "method": {"name": "r²SCAN", "program": "dft", "known_error": "In our tests on 74 crystals, none a known magnet or with a U, 83 quadrupole couplings lay typically 10% from the measured ones, but small ones can be far off, and in four salts with nearly degenerate d orbitals Fe's Mössbauer splittings were mostly 1.6 to 3 times too large."}, "notes": ["The gradients are for atoms at rest. Vzz is the tensor's principal value of largest size. A coupling is the size of eQVzz/h, for the isotope's tabulated quadrupole moment Q (Stone, IAEA, INDC(NDS)-0833, 2021). A site's number counts its element's sites in the structure's order.", "Spin–orbit coupling is left out, which can move the gradients at and beside Sb. In our tests it moved some heavy elements' by next to nothing, and Bi's in Bi₂Se₃ by over half.", "The gradients are those of the magnetic state, whose order, uneven filling of the orbitals or slight distortion can give a site a gradient or an asymmetry that the structure's symmetry forbids. Where it makes a site's atoms differ, the largest is given. An NQR line leaves out the hyperfine field of that order, which would split it.", "The remaining notes are on the crystal's structure and ground state.", "r²SCAN can give a metal moments that are too large, or that the real one lacks, and can choose the wrong order."], "caution": "Some of these results are doubtful; see the notes after them.", "structure": {"cell": {"a": 8.345, "c": 14.344}, "sites": [["La", "4c", 0, 0, 0], ["La", "16l", 0.1561, 0.6561, 0.1412], ["Ge", "8h", 0.3512, 0.8512, 0], ["Sb", "4a", 0, 0, 0.25]], "relaxed_in": "r²SCAN", "starting_structure": "a calculated one from the Alexandria database"}, "values": {"sites": {"La1": {"Vzz_1e21_V_per_m2": 18.0, "asymmetry": 0.0, "isotope": "139La", "quadrupole_coupling_size_MHz": 89.5, "highest_NQR_line_MHz": 19.2}, "La2": {"Vzz_1e21_V_per_m2": 2.02, "asymmetry": 0.17, "isotope": "139La", "quadrupole_coupling_size_MHz": 10.1, "highest_NQR_line_MHz": 2.15}, "Ge": {"Vzz_1e21_V_per_m2": -5.3, "asymmetry": 0.66, "isotope": "73Ge", "quadrupole_coupling_size_MHz": 25.1, "highest_NQR_line_MHz": 4.03}, "Sb": {"Vzz_1e21_V_per_m2": 0.71, "asymmetry": 0.0, "Vzz_axis": "along c (towards a neighbouring La)", "isotope": "121Sb", "quadrupole_coupling_size_MHz": 9.3, "highest_NQR_line_MHz": 2.79}}}, "ground_state": {"method": "r²SCAN", "program": "dft", "energy_above_hull_meV_per_atom": 25, "magnetic_order": "ferromagnetic"}, "notes_on_the_results": {"notes": ["By Löwdin's projections, Sb's p orbital along the axis of Vzz holds 1.28 electrons, and the two across it 1.29 each on average. These counts move charge from anions to cations, so they compare only between sites with like neighbours, and to about 0.03 electron. In our tests an imbalance of under 0.2 electron followed the gradient poorly.", "At La1, La2 and Ge, a coarser mesh of k-points may change the gradient by up to a quarter, or by 0.04 × 10²¹ V/m² where it is small."]}, "run_times": {"this_property": ["r²SCAN single point with electric field gradients, 2 runs (16 atoms, spin-polarised): 53 s (200 k-points) and 91 s (432 k-points) on 16 vCPUs (AMD EPYC).", "r²SCAN single point (16 atoms, 200 k-points, spin-polarised): 66 s on 16 vCPUs (AMD EPYC).", "Together these used 56 vCPU-minutes."]}}